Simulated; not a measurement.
{"reaction": "Ga(vinyl)Cl2 → GaHCl2 + C2H2", "what": "β-Hydride elimination from vinyl in dichloro(vinyl)gallium, in the gas", "ligands": {"vinyl": "vinyl"}, "about": "Each species is calculated as one uncharged molecule in vacuum, in its lowest form found, whatever its form in a real solid, liquid or vapour. Molecules are chosen to fill series, and some have never been made.", "series": ["β-Hydride elimination from vinyl in M(vinyl)Cl2, in the gas", "β-Hydride elimination from X in GaCl2X, in the gas", "β-Hydride elimination from vinyl in Ga(vinyl)Z2, in the gas"], "method": {"program": "The DFT code, in Gaussian basis sets, with all electrons and scalar relativity (X2C).", "structures": "Shapes, conformers and spins were searched with the learned potential OrbMol-v2. The lowest few of each spin were then relaxed in PBE0-D3(BJ), which also gave the harmonic vibrations. That used x2c-TZVPPall on C and H, and the energies' basis on other atoms.", "energies": "Single points on those structures, each with a search for lower electronic states, in x2c-TZVPPall (quadruple zeta from K on) with added diffuse functions, and with no counterpoise correction. Open shells are unrestricted, and so is a singlet where that lowers it. Each species has the spin that is lowest in ωB97M-V, which is the main method. ωB97M(2) is a double hybrid.", "CCSD(T)": "On restricted Hartree–Fock orbitals, in x2c-TZVPPall, plus MP2's change on going to x2c-QZVPPall with added diffuse functions. Hf to Hg instead have cc-pwCVTZ-PP and cc-pwCVQZ-PP, with core potentials. The valence is correlated, with any shells just under it, and the rest is frozen. It isn't extrapolated to a complete basis.", "thermal_terms": "An ideal gas at 1 bar, of rigid rotors with PBE0-D3(BJ)'s unscaled harmonic vibrations. The entropy of modes under about 100 cm⁻¹ is damped by Grimme's formula. Only one conformer counts, so entropies and free energies of floppy molecules are rough. All the methods share these terms, and the spin–orbit shift.", "charges_and_bond_orders": "Intrinsic charges and spin populations come from the DFT code's own form of intrinsic atomic orbitals, and bond orders are Wiberg–Mayer indices in similar orbitals.", "spin_orbit_coupling": "Only degenerate radicals' first-order lowering is counted, from their PBE0 orbitals, or for a free atom from the DFT code's built-in PBE atom."}, "check_against_measurements": "This kind of step is unchecked, as the check had no such case. On 16 measured enthalpies of reductive elimination (of H2, CH4, SiH4 or a halogen, mostly from groups 13 and 14), ωB97M-V is off by a mean of 11 kJ/mol (3.7%), and passes the marks that were set beforehand.", "check_of_the_search": "Of 139 random reactions that were searched again, with 2.5 times the effort and other random starts, 0 of 263 species and 2 of 32 saddles came out over 4 kJ/mol lower. The largest fall in a barrier was 41 kJ/mol (13%). The reaction enthalpies moved by a mean of 0.1 kJ/mol (0.04%). That leaves out 1 whose repeat hadn't ended.", "products_less_reactants": {"enthalpy_at_298_K_kJ_per_mol": {"ωB97M-V": 176.6, "PBE0-D3(BJ)": 197.0, "r²SCAN-D4": 188.3, "ωB97M(2)": 174.9, "CCSD(T)": 174.3}, "agreement": "The 5 values agree on its sign. They span 23 kJ/mol, or 13% of ωB97M-V's.", "its_parts_kJ_per_mol": {"ωB97M-V electronic energy": 195.4, "spin–orbit shift": 0.0, "PBE0-D3(BJ) zero-point energy": -21.4, "heating to 298 K": 2.7}, "PBE0-D3(BJ)_entropy_at_298_K_J_per_mol_K": 137, "ωB97M-V_Gibbs_energy_at_1_bar_kJ_per_mol": {"298 K": 136, "500 K": 106, "700 K": 76}, "D3(BJ)_dispersion's_part_of_PBE0's_value_kJ_per_mol": 7.7}, "barrier": {"path": "One step, in the reactant's spin, in which a hydrogen moves from the ligand's β carbon to the centre, through a four-membered ring. No other mechanism was searched, and one may be faster.", "search": "It's the lowest found in 16 tries with the learned potential OrbMol-v2, refined in PBE0-D3(BJ). It was followed downhill to both sides in PBE0-D3(BJ) too.", "check_against_measurements": "This reaction counts as unchecked, as the check had too few cases like it. A check on 9 measured activation energies (of β-hydride elimination from alkyls of B, Al and Ga, and of the decay of SiH4, Si2H6 and GeH4) missed its marks, as only 5 gave a saddle in PBE0. With ωB97M-V added for such saddles, 9 of the same cases give one, and ωB97M-V is off by a mean of 10 kJ/mol (6.3%), and most on Si2H6, whose saddle lies under its products. Its changes between like molecules are 83% off, and too few are clear for a verdict.", "from_the_separate_reactants_to_the_saddle_without_tunnelling": {"enthalpy_at_298_K_kJ_per_mol": {"ωB97M-V": 251.4, "PBE0-D3(BJ)": 253.4, "r²SCAN-D4": 242.8, "ωB97M(2)": 253.6, "CCSD(T)": 252.9}, "agreement": "The 5 values agree on its sign. They span 11 kJ/mol, or 4% of ωB97M-V's.", "its_parts_kJ_per_mol": {"ωB97M-V electronic energy": 270.4, "spin–orbit shift": 0.0, "PBE0-D3(BJ) zero-point energy": -18.5, "heating to 298 K": -0.5}, "PBE0-D3(BJ)_entropy_at_298_K_J_per_mol_K": -6, "ωB97M-V_Gibbs_energy_at_1_bar_kJ_per_mol": {"298 K": 253, "500 K": 253, "700 K": 253}, "D3(BJ)_dispersion's_part_of_PBE0's_value_kJ_per_mol": -1.3}, "saddle_in_PBE0-D3(BJ)": {"imaginary_wavenumber_cm⁻¹": 820, "breaking": [{"bond": "C–H", "length_Å": 1.771, "order": 0.25}, {"bond": "Ga–C", "length_Å": 2.083, "order": 0.47}], "forming": [{"bond": "Ga–H", "length_Å": 1.631, "order": 0.56}], "moving_hydrogen's_intrinsic_charge_e": -0.11, "centre's_intrinsic_charge_e": 0.73, "atoms_Å": "Ga 0.000 0.000 0.000; C 0.972 -0.650 -1.899; C -0.193 -0.227 -2.062; H 1.500 -0.605 -0.210; H 1.940 -1.054 -2.120; H -0.955 -0.043 -2.795; Cl 0.011 2.073 0.510; Cl -1.302 -1.356 1.012"}}, "rates": {"method": "Transition-state theory for this one path, with no tunnelling or recrossing. It's capped where the step or its reverse would outrun the collisions of hard spheres 5 Å across. It's the forward rate alone, in the high-pressure limit, so a small molecule at a reactor's pressure can be far slower, and a surface far faster. The rates aren't checked against measurements, and an error of 10 kJ/mol changes one 8-fold at 300 °C. The methods share their entropies, whose error can be tenfold too, and isn't in the spread.", "200 °C": {"log10_of_the_rate_per_s": {"ωB97M-V": -15.0, "PBE0-D3(BJ)": -15.2, "r²SCAN-D4": -14.0, "ωB97M(2)": -15.2, "CCSD(T)": -15.1}, "spread_across_methods_in_powers_of_ten": 1.2, "in_ωB97M-V": {"set_by": "the saddle", "ΔH_kJ_per_mol": 252, "log10_of_the_prefactor_of_exp(−ΔH/RT)_per_s": 12.9}}, "300 °C": {"log10_of_the_rate_per_s": {"ωB97M-V": -10.0, "PBE0-D3(BJ)": -10.2, "r²SCAN-D4": -9.2, "ωB97M(2)": -10.2, "CCSD(T)": -10.1}, "spread_across_methods_in_powers_of_ten": 1.0, "in_ωB97M-V": {"set_by": "the saddle", "ΔH_kJ_per_mol": 252, "log10_of_the_prefactor_of_exp(−ΔH/RT)_per_s": 13.0}}, "400 °C": {"log10_of_the_rate_per_s": {"ωB97M-V": -6.5, "PBE0-D3(BJ)": -6.6, "r²SCAN-D4": -5.8, "ωB97M(2)": -6.6, "CCSD(T)": -6.6}, "spread_across_methods_in_powers_of_ten": 0.8, "in_ωB97M-V": {"set_by": "the saddle", "ΔH_kJ_per_mol": 253, "log10_of_the_prefactor_of_exp(−ΔH/RT)_per_s": 13.1}}}, "species": [{"species": "Ga(vinyl)Cl2", "name": "dichloro(vinyl)gallium", "formula": "C2H3Cl2Ga", "spin": "singlet", "starts_relaxed": {"by the learned potential": 32, "by DFT, until clearly higher": 3}, "in_PBE0-D3(BJ)": {"bonds_to_the_centre": [{"ligand": "vinyl", "count": 1, "distances_Å": {"Ga–C": 1.915}, "bond_order": 0.89, "relaxed_force_constant_N_per_m": 272, "ligand's_intrinsic_charge_e": -0.21}, {"ligand": "Cl", "count": 2, "distances_Å": {"Ga–Cl": 2.124}, "bond_order": 0.99, "relaxed_force_constant_N_per_m": 246, "ligand's_intrinsic_charge_e": -0.31}], "angles_degrees": {"C–Ga–Cl": [120, 124], "Cl–Ga–Cl": [115]}, "centre's_charge_e": {"intrinsic": 0.84, "Bader": 1.5}, "dipole_moment_D": 3.02, "highest_filled_level_eV": -8.79, "orbital_gap_eV": 6.89, "zero_point_energy_kJ_per_mol": 117.5, "entropy_at_298_K_J_per_mol_K": 362, "strongest_harmonic_infrared_bands_[cm⁻¹,km/mol]": [[396, 30], [436, 100], [489, 27], [608, 39], [1042, 26]], "atoms_Å": "Ga 0.000 0.000 0.000; C 1.583 -1.328 -1.928; C 0.739 -0.319 -1.737; H 1.876 -1.993 -1.121; H 2.020 -1.533 -2.902; H 0.466 0.329 -2.564; Cl -1.355 1.570 0.459; Cl 0.527 -1.255 1.637"}}, {"species": "GaHCl2", "name": "dichlorohydridogallium", "formula": "HCl2Ga", "spin": "singlet", "starts_relaxed": {"by the learned potential": 16, "by DFT, until clearly higher": 3}, "in_PBE0-D3(BJ)": {"bonds_to_the_centre": [{"ligand": "H", "count": 1, "distances_Å": {"Ga–H": 1.528}, "bond_order": 0.89, "relaxed_force_constant_N_per_m": 253, "ligand's_intrinsic_charge_e": -0.14}, {"ligand": "Cl", "count": 2, "distances_Å": {"Ga–Cl": 2.119}, "bond_order": 1.0, "relaxed_force_constant_N_per_m": 253, "ligand's_intrinsic_charge_e": -0.31}], "angles_degrees": {"Cl–Ga–Cl": [115], "Cl–Ga–H": [122]}, "centre's_charge_e": {"intrinsic": 0.76, "Bader": 1.45}, "dipole_moment_D": 1.77, "highest_filled_level_eV": -9.17, "orbital_gap_eV": 7.42, "zero_point_energy_kJ_per_mol": 24.7, "entropy_at_298_K_J_per_mol_K": 300, "strongest_harmonic_infrared_bands_[cm⁻¹,km/mol]": [[135, 7], [412, 23], [440, 158], [607, 68], [2084, 72]], "atoms_Å": "Ga 0.000 0.000 0.000; H 0.403 -0.931 -1.143; Cl -0.056 2.107 -0.217; Cl -0.547 -0.722 1.916"}}, {"species": "C2H2", "name": "acetylene", "formula": "C2H2", "smiles": "C#C", "spin": "singlet"}], "run_times": ["search over shapes, conformers and spins, with the learned potential OrbMol-v2, 3 runs (4 to 8 atoms): 14 to 55 s each on 4 vCPUs (AMD EPYC).", "PBE0-D3(BJ) relaxations and vibrations, in the DFT code, 3 runs (4 to 8 atoms): 8 to 339 s each on 4 vCPUs (AMD EPYC).", "single points in four functionals, with PBE0's charges and bond orders, in the DFT code, 4 runs (4 to 8 atoms): 18 to 83 s each on 4 vCPUs (AMD EPYC, Intel Xeon).", "CCSD(T) in a triple-zeta basis, and MP2 in a quadruple-zeta one, in the DFT code, 3 runs (4 to 8 atoms): 11 to 53 s each on 8 vCPUs (AMD EPYC).", "CCSD(T) in a triple-zeta basis, and MP2 in a quadruple-zeta one, in the DFT code (4 atoms): 8 s on 4 vCPUs (AMD EPYC).", "search for the saddle point, with the learned potential OrbMol-v2 (8 atoms): 86 s on 4 vCPUs (Intel Xeon).", "PBE0-D3(BJ) saddle search and vibrations, in the DFT code (8 atoms): 387 s on 4 vCPUs (AMD EPYC)."]}